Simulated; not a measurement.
{"formula": "PbTiO3", "space_group": "P4mm", "property": "relaxed structure and ground state", "method": {"name": "PBE", "program": "VASP 6.6.1", "in_general": "The crystal is relaxed with density functional theory in VASP, a plane-wave PAW code, using PBE, a GGA functional, with spin. DFT starts from a learned potential's guess (PET-MAD or PET-OMat) where that lies near the starting structure, and from the starting structure too where the guess goes far. A few collinear magnetic orders are tried wherever a moment survives, and the relaxation keeps the starting symmetry unless such an order lowers it. All this is at 0 K, for perfectly ordered crystals, without zero-point energy, spin–orbit coupling, a Hubbard U or long-range dispersion forces. VASP gives the energies, forces and stresses, and our own optimiser moves the atoms and the cell, with the stress corrected for the finite cutoff.", "caveats": ["Spin–orbit coupling, which is left out, may narrow this gap. In our tests on 186 insulators with lead, pooled over methods from PBE and r²SCAN to hybrids and G₀W₀, it took 0.3 eV off the gap in the median, and up to 1.4."]}, "structure": {"cell": {"a": 3.84, "c": 4.778}, "sites": [["Pb", "1a", 0, 0, 0], ["Ti", "1b", 0.5, 0.5, 0.4414], ["O", "1b", 0.5, 0.5, 0.8054], ["O", "2c", 0.5, 0, 0.3305]], "relaxed_in": "PBE", "starting_structure": "a measured one from the Crystallography Open Database", "before_relaxation": {"space_group": "P4mm", "cell": {"a": 3.899, "c": 4.15}, "sites": [["Pb", "1a", 0, 0, 0], ["Ti", "1b", 0.5, 0.5, 0.4618], ["O", "1b", 0.5, 0.5, 0.887], ["O", "2c", 0.5, 0, 0.385]]}}, "values": {"volume_Å3_per_atom": 14.09, "density_g_per_cm3": 7.14, "formation_energy_eV_per_atom": -2.316, "band_gap_eV": 1.97, "least_direct_gap_eV": 2.89, "magnetic_order": "none"}, "measured": ["Measured at 298 K: a = 3.899 Å and c = 4.150 Å (Yoshiasa et al., Acta Crystallographica B, 2016; COD 2107521). The relaxed volume is 11.7% larger. In the measured cell, the relaxed fractional coordinates put every atom within 0.18 Å of its measured place."], "notes_on_the_results": {"notes": ["Relaxed PbTiO₃: space group P4mm, 5 atoms in the primitive cell, 14.09 Å³ per atom, 7.14 g/cm³", "Neighbours: Pb has 8 O (4 at 2.49 and 4 at 2.87 Å). Ti has 5 O (1 at 1.74 and 4 at 1.99 Å) [TiO₅ square pyramid]. O1 has 1 Ti at 1.74 Å and 4 Pb at 2.87 Å. O2 has 2 Ti at 1.99 Å (149° apart) and 2 Pb at 2.49 Å. The shortest Pb–Ti distance is 3.44 Å, Pb–Pb 3.84 Å and Ti–Ti 3.84 Å.", "The strongest bonds, judged by their lengths, form layers, but the longer bonds between those, of which the shortest is Pb–O at 2.87 Å, add up to enough for the network to count as three-dimensional.", "Formation energy: −2.316 eV per atom, from fcc Pb (space group Fm-3m), hcp Ti (space group P6_3/mmc) and O₂ molecules.", "Magnetism: no moments survive from a start with parallel spins.", "Band gap (PBE): 1.97 eV, indirect, from X to Z. The least direct gap is 2.89 eV, at X. Spin–orbit coupling, which is left out, may narrow this gap. In our tests on 186 insulators with lead, pooled over methods from PBE and r²SCAN to hybrids and G₀W₀, it took 0.3 eV off the gap in the median, and up to 1.4."]}, "run_times": {"this_calculation": ["VASP, PBE single point (5 atoms, 5×5×5 k-mesh, spin-polarised, light settings): 22 s on 16 vCPUs (AMD EPYC).", "The learned potential PET-OMat, finite-difference Hessian to precondition DFT's relaxation, 3 runs (5 atoms): 8 to 9 s each on 4 vCPUs (AMD EPYC), summing to 26 s.", "VASP, PBE relaxation, 3 runs (5 atoms): from 17 s (64 k-points, 2 steps) to 58 s (5×5×5 k-mesh, 6 steps) on 16 vCPUs (AMD EPYC), summing to 1.8 min.", "VASP, PBE single point with band energies (5 atoms, 150 k-points, bands at 110 k-points): 38 s on 16 vCPUs (AMD EPYC).", "Together these used 47 vCPU-minutes."]}}